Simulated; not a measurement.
{"formula": "V3OF11", "space_group": "P1", "property": "electric field gradients and quadrupole couplings", "method": {"name": "r²SCAN+U+rVV10 (U = 1 eV on V)", "program": "dft", "known_error": "In our tests on 74 crystals, none a known magnet or with a U, 83 quadrupole couplings lay typically 10% from the measured ones, but small ones can be far off, and in four salts with nearly degenerate d orbitals Fe's Mössbauer splittings were mostly 1.6 to 3 times too large."}, "notes": ["The gradients are for atoms at rest. Vzz is the tensor's principal value of largest size. A coupling is the size of eQVzz/h, for the isotope's tabulated quadrupole moment Q (Stone, IAEA, INDC(NDS)-0833, 2021). A site's number counts its element's sites in the structure's order.", "The gradients are those of the magnetic state, whose order, uneven filling of the orbitals or slight distortion can give a site a gradient or an asymmetry that the structure's symmetry forbids. Where it makes a site's atoms differ, the largest is given. An NQR line leaves out the hyperfine field of that order, which would split it.", "The remaining notes are on the crystal's structure and ground state.", "In our tests on five chlorides and bromides, the gap in r²SCAN with a U was up to 1.5 eV too narrow. We have tested no fluoride, whose gap may be several eV too narrow.", "r²SCAN+U+rVV10 can choose the wrong magnetic order, or give one to a crystal that really has none.", "A U can give moments to a compound with one d electron that really has none, as it does the metal SrVO₃, and VO₂, whose ions really pair."], "caution": "Some of these results are doubtful; see the notes after them.", "structure": {"cell": {"a": 4.955, "b": 5.343, "c": 13.874, "alpha": 81.54, "beta": 89.98, "gamma": 89.99}, "sites": [["V", "1a", 0, 0, 0], ["V", "1a", 0.0216, 0.6921, 0.6685], ["V", "1a", 0.0545, 0.3033, 0.3395], ["V", "1a", 0.4862, 0.4706, 0.0063], ["V", "1a", 0.5218, 0.1922, 0.6685], ["V", "1a", 0.5409, 0.8325, 0.3332], ["O", "1a", 0.2216, 0.0464, 0.3691], ["O", "1a", 0.3192, 0.2137, 0.036], ["F", "1a", 0.1434, 0.0523, 0.8852], ["F", "1a", 0.1428, 0.3886, 0.2183], ["F", "1a", 0.1426, 0.7131, 0.5506], ["F", "1a", 0.2113, 0.3772, 0.7029], ["F", "1a", 0.2021, 0.694, 0.0353], ["F", "1a", 0.3385, 0.5267, 0.3687], ["F", "1a", 0.3323, 0.8775, 0.7025], ["F", "1a", 0.4001, 0.2152, 0.5507], ["F", "1a", 0.3987, 0.8848, 0.2183], ["F", "1a", 0.3989, 0.5552, 0.8849], ["F", "1a", 0.6438, 0.1727, 0.786], ["F", "1a", 0.6387, 0.8377, 0.4526], ["F", "1a", 0.6403, 0.5115, 0.1153], ["F", "1a", 0.7115, 0.5076, 0.6339], ["F", "1a", 0.7043, 0.8299, 0.9664], ["F", "1a", 0.736, 0.1565, 0.2998], ["F", "1a", 0.8051, 0.3238, 0.9668], ["F", "1a", 0.8364, 0.662, 0.2995], ["F", "1a", 0.8321, 0.0077, 0.6337], ["F", "1a", 0.8996, 0.3441, 0.4484], ["F", "1a", 0.9009, 0.6718, 0.7861], ["F", "1a", 0.9029, 1.0051, 0.1194]], "relaxed_in": "r²SCAN+U+rVV10 (U = 1 eV on V)", "starting_structure": "a calculated one from the Materials Project"}, "values": {"sites": {"V1": {"Vzz_1e21_V_per_m2": 4.1, "asymmetry": 0.61, "Vzz_axis": "towards a neighbouring F", "isotope": "51V", "quadrupole_coupling_size_MHz": 5.15, "highest_NQR_line_MHz": 1.06}, "V2": {"Vzz_1e21_V_per_m2": -4.02, "asymmetry": 0.06, "Vzz_axis": "towards a neighbouring F", "isotope": "51V", "quadrupole_coupling_size_MHz": 5.06, "highest_NQR_line_MHz": 1.08}, "V3": {"Vzz_1e21_V_per_m2": 9.49, "asymmetry": 0.75, "Vzz_axis": "at 90° to its shortest bond (to O)", "isotope": "51V", "quadrupole_coupling_size_MHz": 11.9, "highest_NQR_line_MHz": 2.4}, "V4": {"Vzz_1e21_V_per_m2": 9.47, "asymmetry": 0.76, "Vzz_axis": "at 90° to its shortest bond (to O)", "isotope": "51V", "quadrupole_coupling_size_MHz": 11.9, "highest_NQR_line_MHz": 2.39}, "V5": {"Vzz_1e21_V_per_m2": -3.93, "asymmetry": 0.06, "Vzz_axis": "towards a neighbouring F", "isotope": "51V", "quadrupole_coupling_size_MHz": 4.94, "highest_NQR_line_MHz": 1.06}, "V6": {"Vzz_1e21_V_per_m2": 4.14, "asymmetry": 0.62, "Vzz_axis": "towards a neighbouring F", "isotope": "51V", "quadrupole_coupling_size_MHz": 5.21, "highest_NQR_line_MHz": 1.07}, "O1": {"Vzz_1e21_V_per_m2": -3.88, "asymmetry": 0.47, "isotope": "17O", "quadrupole_coupling_size_MHz": 2.4, "highest_NQR_line_MHz": 0.692}, "O2": {"Vzz_1e21_V_per_m2": -3.89, "asymmetry": 0.47, "isotope": "17O", "quadrupole_coupling_size_MHz": 2.41, "highest_NQR_line_MHz": 0.695}, "F1": {"Vzz_1e21_V_per_m2": 4.21, "asymmetry": 0.6}, "F2": {"Vzz_1e21_V_per_m2": 6.94, "asymmetry": 0.82}, "F3": {"Vzz_1e21_V_per_m2": 2.59, "asymmetry": 0.16}, "F4": {"Vzz_1e21_V_per_m2": 12.4, "asymmetry": 0.23}, "F5": {"Vzz_1e21_V_per_m2": 13.5, "asymmetry": 0.18}, "F6": {"Vzz_1e21_V_per_m2": 13.5, "asymmetry": 0.18}, "F7": {"Vzz_1e21_V_per_m2": 12.4, "asymmetry": 0.23}, "F8": {"Vzz_1e21_V_per_m2": 2.66, "asymmetry": 0.12}, "F9": {"Vzz_1e21_V_per_m2": 4.16, "asymmetry": 0.62}, "F10": {"Vzz_1e21_V_per_m2": 6.9, "asymmetry": 0.82}, "F11": {"Vzz_1e21_V_per_m2": 2.56, "asymmetry": 0.09}, "F12": {"Vzz_1e21_V_per_m2": 4.24, "asymmetry": 0.53}, "F13": {"Vzz_1e21_V_per_m2": 7.03, "asymmetry": 0.98}, "F14": {"Vzz_1e21_V_per_m2": 12.4, "asymmetry": 0.23}, "F15": {"Vzz_1e21_V_per_m2": 10.4, "asymmetry": 0.12}, "F16": {"Vzz_1e21_V_per_m2": 12.3, "asymmetry": 0.33}, "F17": {"Vzz_1e21_V_per_m2": 12.3, "asymmetry": 0.33}, "F18": {"Vzz_1e21_V_per_m2": 10.4, "asymmetry": 0.12}, "F19": {"Vzz_1e21_V_per_m2": 12.3, "asymmetry": 0.24}, "F20": {"Vzz_1e21_V_per_m2": 7.09, "asymmetry": 0.96}, "F21": {"Vzz_1e21_V_per_m2": 2.47, "asymmetry": 0.13}, "F22": {"Vzz_1e21_V_per_m2": 4.28, "asymmetry": 0.51}}}, "ground_state": {"method": "r²SCAN+U+rVV10", "program": "dft", "energy_above_hull_meV_per_atom": 13, "magnetic_order": "ferrimagnetic", "kind_of_order_is_decided_in_this_method": false}, "notes_on_the_results": {"notes": ["By Löwdin's projections, V3's d orbitals hold 3.00 electrons, and dxy + dx²−y² − (dxz + dyz)/2 − dz² is +0.24, with z along the axis of Vzz; V4's d orbitals hold 3.00 electrons, and dxy + dx²−y² − (dxz + dyz)/2 − dz² is +0.24, with z along the axis of Vzz; V6's d orbitals hold 2.96 electrons, and dxy + dx²−y² − (dxz + dyz)/2 − dz² is −0.17, with z along the axis of Vzz. These counts move charge from anions to cations, so they compare only between sites with like neighbours, and to about 0.03 electron. A positive imbalance makes Vzz more positive, but uneven p orbitals, which aren't counted, often outweigh it.", "Where the asymmetry is near 1, Vzz's sign and axis say little.", "The remaining notes are on the crystal's structure and ground state.", "Another structure of this formula, one from the Materials Project in space group Pc, lies 7 meV per atom below the crystal.", "The magnetic order is undecided, since the lowest states are too close to rank with confidence.", "The electrons with a U may settle in several states, and this is the lowest that a search found in this cell."]}, "run_times": {"this_property": ["r²SCAN+U+rVV10 single point with electric field gradients (30 atoms, 112 k-points, spin-polarised): 3.7 min on 16 vCPUs (Intel Xeon).", "r²SCAN+U+rVV10 single point (30 atoms, 112 k-points, spin-polarised): 3.3 min on 16 vCPUs (Intel Xeon).", "Together these used 1.9 vCPU-hours."]}}